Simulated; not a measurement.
{"series": "Conductors on both sides of 6 atomic planes of TiN(001)", "what_changes": "the conductor, and with it the match of the lattices", "about": "These values are gathered from the members' own records, and the series may have further members that aren't given here. A pair of members is compared in the methods that have both. The methods disagree on it if two put it in opposite orders, each by more than any stated margin, and it's otherwise too close to tell if one is within that margin. Signs are counted likewise. A percentage is null where the mean size is within the margin. Agreement between methods doesn't show that they're right.", "quantities": [{"quantity": "the specific resistance at 300 K, in fΩ m²", "methods_and_checks": [{"for": ["Cu(111)", "Al-terminated CuAl2(110)", "Al3Sc(111)", "Ir(111)", "Mo(110)", "Rh(111)", "Ru(0001)", "RuAl(110)", "W(110)"], "about": "Landauer transmission at zero bias between perfect leads, by plane-wave DFT, with every method on one structure. The value is 1/G − (1/G₁ + 1/G₂)/2, where G₁ and G₂ are the ballistic conductances of the two leads alone. This method missed its lab check. On sharp joins of 27 pairs of elemental metals, the main method differed from the resistances measured in cold, mostly sputtered multilayers by a factor of 1.8 on average, with 16 too high, and several off by over threefold. A magnet counted by a quarter of the sum of its two spins' resistances. Without the 4 pairs that mix most in those samples the mean factor was 1.6. Where two pairs' measurements differ by over 75%, it ordered them rightly 83% of the time. Through a layer of h-BN it was many orders of magnitude under the one measurement, whose transferred sheet may not have been in clean contact. We found no usable measurement for a conducting liner, a residue or a compound's join."}, {"for": ["Co(0001)"], "about": "Landauer transmission at zero bias between perfect leads, by plane-wave DFT, with every method on one structure. The value is 1/G − (1/G₁ + 1/G₂)/2, where G₁ and G₂ are the ballistic conductances of the two leads alone. In a magnet each spin's resistance is found alone, and the two are combined in parallel. This method missed its lab check. On sharp joins of 27 pairs of elemental metals, the main method differed from the resistances measured in cold, mostly sputtered multilayers by a factor of 1.8 on average, with 16 too high, and several off by over threefold. A magnet counted by a quarter of the sum of its two spins' resistances. Without the 4 pairs that mix most in those samples the mean factor was 1.6. Where two pairs' measurements differ by over 75%, it ordered them rightly 83% of the time. Through a layer of h-BN it was many orders of magnitude under the one measurement, whose transferred sheet may not have been in clean contact. We found no usable measurement for a conducting liner, a residue or a compound's join."}], "members": [{"member": "Cu(111)", "note": "5:3:5 cells of Cu:TiN:Cu, with their closest rows of metal atoms 14° apart and strains of up to 2.3%. Other forms, in r²SCAN: 2.54 (0.03 J/m² higher).", "r²SCAN": 2.37, "PBEsol": 2.34, "LAK": 2.36}, {"member": "Al-terminated CuAl2(110)", "note": "5:12:5 cells of CuAl2:TiN:CuAl2, with their closest rows of metal atoms 16° apart and strains of up to 2.8%. In r²SCAN, PBEsol and LAK: a crystal's potential in the slab strays from its bulk's by over 0.15 eV somewhere, so the slab may be too short. Other forms, in r²SCAN: 3.39 (0.01 J/m² higher).", "r²SCAN": 3.4, "PBEsol": 3.2, "LAK": 3.48}, {"member": "Al3Sc(111)", "note": "3:10:3 cells of Al3Sc:TiN:Al3Sc, with their closest rows of metal atoms 0° apart and strains of up to 2.3%.", "r²SCAN": 4.57, "PBEsol": 4.53, "LAK": 4.72}, {"member": "Co(0001)"}, {"member": "Ir(111)", "note": "16:11:16 cells of Ir:TiN:Ir, with their closest rows of metal atoms 4° apart and strains of up to 2.4%.", "r²SCAN": 6.82, "PBEsol": 6.19, "LAK": 7.25}, {"member": "Mo(110)", "note": "7:5:7 cells of Mo:TiN:Mo, with their closest rows of metal atoms 9° apart and strains of up to 2.6%. Other forms, in r²SCAN: 1.7 (0.03 J/m² higher).", "r²SCAN": 1.48, "PBEsol": 1.45, "LAK": 1.54}, {"member": "Rh(111)", "note": "16:11:16 cells of Rh:TiN:Rh, with their closest rows of metal atoms 4° apart and strains of up to 1.6%. In r²SCAN, PBEsol and LDA: some or all of the moments that the run started with faded. The largest moment between the leads is 0.0 μB in r²SCAN, 0.0 μB in PBEsol and 0.0 μB in LDA. Other forms, in r²SCAN: 3.08 (0.01 J/m² higher).", "r²SCAN": 4.16, "PBEsol": 3.81, "LDA": 3.8}, {"member": "Ru(0001)", "note": "16:11:16 cells of Ru:TiN:Ru, with their closest rows of metal atoms 4° apart and strains of up to 2.1%.", "r²SCAN": 2.03, "PBEsol": 1.91, "LAK": 2.09}, {"member": "RuAl(110)", "note": "7:10:7 cells of RuAl:TiN:RuAl, with their closest rows of metal atoms 9° apart and strains of up to 0.9%. Other forms, in r²SCAN: 4.37 (0.01 J/m² higher).", "r²SCAN": 4.55, "PBEsol": 4.19, "LAK": 4.73}, {"member": "W(110)", "note": "15:12:15 cells of W:TiN:W, with their closest rows of metal atoms 8° apart and strains of up to 2.2%.", "r²SCAN": 3.21, "PBEsol": 3.0, "LAK": 3.61}]}, {"quantity": "the work of adhesion (the least, where several interfaces were parted), in J/m²", "methods_and_checks": ["Plane-wave DFT, at 0 K, with the other methods as single points. Works of adhesion missed our lab check, on 12 similar pairs, nearly all with Cu. Clean cells at 0 K differed from the measurements, most of which were made hot, by 99% of their size on average (10 too high)."], "members": [{"member": "Cu(111)", "note": "5:3:5 cells of Cu:TiN:Cu, with their closest rows of metal atoms 14° apart and strains of up to 2.3%.", "r²SCAN": 1.31, "PBEsol": 1.42, "RPBE": 0.71}, {"member": "Al-terminated CuAl2(110)", "note": "5:12:5 cells of CuAl2:TiN:CuAl2, with their closest rows of metal atoms 16° apart and strains of up to 2.8%.", "r²SCAN": 1.17, "PBEsol": 1.3, "RPBE": 0.71}, {"member": "Al3Sc(111)", "note": "3:10:3 cells of Al3Sc:TiN:Al3Sc, with their closest rows of metal atoms 0° apart and strains of up to 2.3%.", "r²SCAN": 1.25, "PBEsol": 1.38, "RPBE": 0.83}, {"member": "Co(0001)"}, {"member": "Ir(111)", "note": "16:11:16 cells of Ir:TiN:Ir, with their closest rows of metal atoms 4° apart and strains of up to 2.4%.", "r²SCAN": 2.33, "PBEsol": 2.23, "RPBE": 1.54}, {"member": "Mo(110)", "note": "7:5:7 cells of Mo:TiN:Mo, with their closest rows of metal atoms 9° apart and strains of up to 2.6%.", "r²SCAN": 2.65, "PBEsol": 2.89, "RPBE": 2.05}, {"member": "Rh(111)", "note": "16:11:16 cells of Rh:TiN:Rh, with their closest rows of metal atoms 4° apart and strains of up to 1.6%.", "r²SCAN": 2.21, "PBEsol": 2.24, "RPBE": 1.49}, {"member": "Ru(0001)", "note": "16:11:16 cells of Ru:TiN:Ru, with their closest rows of metal atoms 4° apart and strains of up to 2.1%.", "r²SCAN": 2.15, "PBEsol": 2.31, "RPBE": 1.45}, {"member": "RuAl(110)", "note": "7:10:7 cells of RuAl:TiN:RuAl, with their closest rows of metal atoms 9° apart and strains of up to 0.9%.", "r²SCAN": 2.22, "PBEsol": 2.25, "RPBE": 1.56}, {"member": "W(110)", "note": "15:12:15 cells of W:TiN:W, with their closest rows of metal atoms 8° apart and strains of up to 2.2%.", "r²SCAN": 2.49, "PBEsol": 2.71, "RPBE": 1.9}]}]}